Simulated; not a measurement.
{"formula": "Cs2SrYbSb2", "space_group": "P-4m2", "property": "spin–orbit splittings at the band edges", "method": {"name": "r²SCAN with spin–orbit coupling", "program": "dft", "known_error": "In our tests on 11 semiconductors with no atom heavier than tellurium, r²SCAN's split-off energies were typically 5% under the measured ones (in Carrier and Wei, arXiv:cond-mat/0403409), while its gaps are usually too narrow, and its spin splittings have had only one test against measurement (Sakano et al., arXiv:1205.3005)."}, "notes": ["The bands, and so the gap, were made self-consistent with spin–orbit coupling, with no atom moved.", "The remaining notes are on the crystal's structure and ground state.", "r²SCAN binds trivalent Yb too weakly, by about 0.6 eV for each Yb atom beyond its usual error, and divalent YbCl₂ by 0.4, in our tests against measurement.", "r²SCAN puts ytterbium's filled 4f states too high, so the real gap may be much wider than r²SCAN's.", "With spin–orbit coupling a gap in r²SCAN+rVV10 is usually too narrow, so it needn't be nearer the real one than the gap without."], "values": {"r²SCAN_gap_without_the_coupling_eV": 0.28, "r²SCAN_gap_with_the_coupling_eV": 0.0}, "structure": {"cell": {"a": 5.506, "c": 8.797}, "sites": [["Cs", "2g", 0, 0.5, 0.3676], ["Sr", "1a", 0, 0, 0], ["Yb", "1b", 0.5, 0.5, 0], ["Sb", "2g", 0, 0.5, 0.8075]], "relaxed_in": "r²SCAN+rVV10", "starting_structure": "a calculated one from the Open Quantum Materials Database"}, "ground_state": {"method": "r²SCAN+rVV10", "program": "dft", "energy_above_hull_meV_per_atom": 18, "magnetic_order": "none"}, "notes_on_the_results": {"notes": ["With the coupling any gap is under 0.05 eV in this functional, so there are no band edges to tell of.", "The remaining notes are on the crystal's structure and ground state.", "Spin–orbit coupling takes the ground state's density of states at the Fermi level from 0.00 to 2.12 per eV per atom."]}, "run_times": {"this_property": ["r²SCAN single point, 2 runs (6 atoms): 11 s (36 k-points) and 22 s (150 k-points) on 4 vCPUs (Intel Xeon).", "r²SCAN single point with band energies, 2 runs (6 atoms, 96 k-points): 23 s (bands at 10 k-points) and 48 s (bands at 67 k-points) on 4 vCPUs (Intel Xeon).", "r²SCAN+SOC single point with band energies (6 atoms, 75 k-points, with a search for the band edges over many further k-points): 34 s on 16 vCPUs (Intel Xeon).", "Together these used 16 vCPU-minutes."]}}